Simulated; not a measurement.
{"formula": "MgSO4", "space_group": "Pnma", "property": "phonon spectrum", "method": {"name": "harmonic phonons by finite displacements in r²SCAN", "program": "The DFT code for the forces and phonopy 4.13 for the interpolation, with our own scripts for the force constants and sums", "known_error": "In our tests of r²SCAN on insulators without moments, the highest optical frequency at Γ, without any longitudinal shift, was typically 1.3% from the measured one (91 crystals) and the entropy at 298 K 1.2% (62), with nine in ten within about 6 and 4%, but one soft polar mode was 30% too low."}, "notes": ["The force constants are from frozen waves at 8 distinct wavevectors, on a superlattice that is at least 9 Å across.", "The LO–TO splitting is from Born charges and ε∞ found by perturbation theory with r²SCAN.", "The optical frequencies at Γ are without the shift of the longitudinal modes.", "On a superlattice under 10 Å across the displacements may be off by 5% or more, since it has few of the long waves on which they rest.", "The sums over the modes are given whether or not the crystal survives to each temperature, and leave out anharmonicity and thermal expansion.", "An instability between the calculated wavevectors could be missed, as could a weak one to a uniform strain.", "The Debye temperature is that of a Debye spectrum with the same mean frequency, and can lie far from the usual one, which rests on the sound waves.", "The dispersion's lines are in the reciprocal axes of the conventional cell, and run from Γ up to the wave that doubles the primitive cell. A point with * is interpolated, which is least sure for the lowest branches, and can make a real mode imaginary. At ζ = 0 the longitudinal modes have their shift for that direction. On a superlattice under 10 Å across, a low mode with * can be off by half or more, as one was in our test of HfVGe.", "Wavevectors q are in the reciprocal axes of the conventional cell.", "The remaining notes are on the crystal's structure and ground state.", "The gap in r²SCAN is typically 20 to 30% too narrow, by our tests."], "structure": {"cell": {"a": 8.611, "b": 6.66, "c": 4.756}, "sites": [["Mg", "4a", 0, 0, 0], ["S", "4c", 0.1788, 0.25, 0.476], ["O", "4c", 0.1244, 0.25, 0.7728], ["O", "4c", 0.3529, 0.25, 0.4613], ["O", "8d", 0.1249, 0.0674, 0.3367]], "relaxed_in": "r²SCAN", "starting_structure": "a measured one from the Crystallography Open Database"}, "values": {"has_imaginary_modes": false, "highest_frequency_cm-1": 1290, "optical_frequencies_at_gamma_cm-1": [88, 96, 98, 117, 142, 146, 156, 158, 161, 169, 175, 182, 186, 201, 202, 212, 214, 234, 238, 238, 245, 250, 254, 262, 281, 283, 300, 326, 357, 404, 405, 416, 423, 443, 468, 492, 494, 495, 498, 498, 505, 592, 596, 598, 600, 607, 615, 619, 630, 675, 688, 692, 710, 1001, 1002, 1009, 1010, 1039, 1059, 1097, 1119, 1131, 1140, 1168, 1192, 1212, 1219, 1223, 1259], "highest_longitudinal_frequency_at_gamma_cm-1": 1290, "frequencies_at_zone_boundary_cm-1": {"q = (1/2, 0, 0)": [67, 67, 77, 77, 102, 102, 148, 148, 158, 158, 175, 175, 178, 178, 180, 180, 197, 197, 205, 205, 214, 214, 242, 242, 247, 247, 257, 257, 316, 316, 366, 366, 408, 408, 423, 423, 456, 456, 491, 491, 503, 503, 507, 507, 594, 594, 600, 600, 619, 619, 620, 620, 679, 679, 703, 703, 1004, 1004, 1009, 1009, 1070, 1070, 1124, 1124, 1135, 1135, 1200, 1200, 1217, 1217, 1247, 1247], "q = (0, 1/2, 0)": [94, 94, 100, 100, 116, 116, 130, 130, 131, 131, 158, 158, 171, 171, 188, 188, 204, 204, 217, 217, 218, 218, 244, 244, 251, 251, 255, 255, 317, 317, 342, 342, 413, 413, 416, 416, 476, 476, 480, 480, 496, 496, 501, 501, 595, 595, 598, 598, 610, 610, 618, 618, 699, 699, 706, 706, 1002, 1002, 1009, 1009, 1049, 1049, 1112, 1112, 1146, 1146, 1152, 1152, 1240, 1240, 1278, 1278], "q = (1/2, 0, 1/2)": [94, 94, 98, 98, 119, 119, 144, 144, 149, 149, 174, 174, 177, 177, 195, 195, 205, 205, 209, 209, 212, 212, 241, 241, 248, 248, 260, 260, 295, 295, 347, 347, 391, 391, 399, 399, 459, 459, 491, 491, 510, 510, 519, 519, 592, 592, 602, 602, 613, 613, 623, 623, 682, 682, 709, 709, 1002, 1002, 1011, 1011, 1074, 1074, 1086, 1086, 1180, 1180, 1211, 1211, 1232, 1232, 1232, 1232], "q = (0, 0, 1/2)": [94, 94, 120, 120, 140, 140, 148, 148, 166, 166, 171, 171, 174, 174, 174, 174, 206, 206, 215, 215, 220, 220, 224, 224, 239, 239, 259, 259, 307, 307, 336, 336, 389, 389, 396, 396, 460, 460, 495, 495, 506, 506, 513, 513, 597, 597, 604, 604, 614, 614, 619, 619, 682, 682, 709, 709, 999, 999, 1021, 1021, 1064, 1064, 1096, 1096, 1174, 1174, 1211, 1211, 1232, 1232, 1234, 1234], "q = (1/2, 1/2, 0)": [98, 98, 98, 98, 117, 117, 117, 117, 155, 155, 155, 155, 182, 182, 182, 182, 205, 205, 205, 205, 231, 231, 231, 231, 263, 263, 263, 263, 324, 324, 324, 324, 410, 410, 410, 410, 476, 476, 476, 476, 500, 500, 500, 500, 596, 596, 596, 596, 614, 614, 614, 614, 701, 701, 701, 701, 1006, 1006, 1006, 1006, 1088, 1088, 1088, 1088, 1148, 1148, 1148, 1148, 1257, 1257, 1257, 1257], "q = (1/2, 1/2, 1/2)": [110, 110, 110, 110, 140, 140, 140, 140, 164, 164, 164, 164, 183, 183, 183, 183, 204, 204, 204, 204, 232, 232, 232, 232, 249, 249, 249, 249, 315, 315, 315, 315, 389, 389, 389, 389, 480, 480, 480, 480, 510, 510, 510, 510, 596, 596, 596, 596, 614, 614, 614, 614, 699, 699, 699, 699, 1006, 1006, 1006, 1006, 1080, 1080, 1080, 1080, 1184, 1184, 1184, 1184, 1241, 1241, 1241, 1241], "q = (0, 1/2, 1/2)": [130, 130, 133, 133, 135, 135, 144, 144, 158, 158, 169, 169, 177, 177, 189, 189, 192, 192, 198, 198, 210, 210, 229, 229, 241, 241, 256, 256, 323, 323, 326, 326, 386, 386, 396, 396, 475, 475, 488, 488, 504, 504, 508, 508, 598, 598, 598, 598, 612, 612, 614, 614, 695, 695, 702, 702, 998, 998, 1019, 1019, 1061, 1061, 1096, 1096, 1181, 1181, 1190, 1190, 1230, 1230, 1250, 1250]}, "dispersion_cm-1": {"(ζ, 0, 0)": {"ζ = 0": [0, 0, 0, 88, 96, 98, 117, 142, 146, 156, 158, 161, 169, 175, 182, 201, 202, 212, 214, 230, 234, 238, 238, 250, 254, 256, 262, 281, 283, 300, 326, 398, 404, 416, 423, 423, 443, 468, 492, 494, 498, 498, 505, 517, 592, 596, 598, 603, 607, 619, 619, 630, 675, 688, 692, 710, 1001, 1002, 1009, 1018, 1039, 1097, 1119, 1126, 1131, 1140, 1192, 1212, 1219, 1222, 1223, 1259], "ζ = 1/4*": [39, 42, 77, 83, 94, 99, 110, 155, 156, 157, 163, 165, 171, 180, 180, 195, 203, 204, 205, 223, 227, 233, 239, 240, 244, 253, 259, 264, 300, 314, 341, 389, 405, 414, 422, 423, 447, 464, 490, 495, 498, 501, 505, 513, 592, 596, 598, 602, 611, 619, 619, 627, 676, 684, 697, 708, 1002, 1004, 1007, 1015, 1049, 1089, 1121, 1125, 1132, 1138, 1194, 1209, 1214, 1220, 1235, 1256], "ζ = 1/2": [67, 67, 77, 77, 102, 102, 148, 148, 158, 158, 175, 175, 178, 178, 180, 180, 197, 197, 205, 205, 214, 214, 242, 242, 247, 247, 257, 257, 316, 316, 366, 366, 408, 408, 423, 423, 456, 456, 491, 491, 503, 503, 507, 507, 594, 594, 600, 600, 619, 619, 620, 620, 679, 679, 703, 703, 1004, 1004, 1009, 1009, 1070, 1070, 1124, 1124, 1135, 1135, 1200, 1200, 1217, 1217, 1247, 1247]}, "(0, ζ, 0)": {"ζ = 0": [0, 0, 0, 88, 96, 117, 131, 142, 146, 156, 158, 161, 169, 175, 186, 194, 201, 210, 212, 214, 234, 238, 238, 245, 250, 254, 262, 281, 300, 307, 326, 357, 404, 405, 423, 443, 451, 468, 494, 495, 497, 498, 498, 505, 592, 596, 598, 600, 607, 615, 619, 630, 675, 692, 710, 717, 1001, 1002, 1009, 1010, 1039, 1059, 1097, 1119, 1131, 1140, 1168, 1212, 1219, 1223, 1259, 1290], "ζ = 1/4*": [47, 55, 74, 93, 115, 117, 123, 145, 151, 152, 155, 160, 164, 165, 178, 182, 209, 210, 216, 220, 229, 232, 239, 241, 245, 249, 259, 284, 297, 320, 326, 355, 407, 408, 420, 429, 465, 469, 490, 491, 495, 497, 499, 503, 593, 597, 597, 600, 608, 613, 619, 621, 686, 696, 707, 714, 1002, 1002, 1009, 1010, 1042, 1056, 1102, 1117, 1135, 1141, 1161, 1181, 1230, 1237, 1266, 1287], "ζ = 1/2": [94, 94, 100, 100, 116, 116, 130, 130, 131, 131, 158, 158, 171, 171, 188, 188, 204, 204, 217, 217, 218, 218, 244, 244, 251, 251, 255, 255, 317, 317, 342, 342, 413, 413, 416, 416, 476, 476, 480, 480, 496, 496, 501, 501, 595, 595, 598, 598, 610, 610, 618, 618, 699, 699, 706, 706, 1002, 1002, 1009, 1009, 1049, 1049, 1112, 1112, 1146, 1146, 1152, 1152, 1240, 1240, 1278, 1278]}, "(0, 0, ζ)": {"ζ = 0": [0, 0, 0, 88, 96, 98, 117, 142, 147, 156, 158, 161, 169, 175, 182, 186, 201, 202, 212, 215, 234, 238, 245, 250, 254, 262, 281, 283, 300, 311, 329, 357, 404, 405, 416, 434, 443, 468, 492, 494, 495, 498, 505, 518, 592, 596, 600, 607, 615, 618, 619, 630, 675, 688, 692, 710, 1001, 1009, 1009, 1010, 1039, 1059, 1105, 1119, 1131, 1168, 1192, 1212, 1219, 1223, 1247, 1259], "ζ = 1/4*": [63, 69, 99, 104, 107, 126, 130, 139, 150, 156, 164, 178, 178, 178, 179, 189, 198, 200, 210, 220, 224, 234, 238, 245, 245, 247, 266, 280, 295, 302, 327, 352, 398, 400, 405, 406, 456, 462, 493, 497, 500, 503, 506, 517, 593, 595, 599, 611, 614, 616, 618, 625, 677, 687, 697, 713, 999, 1003, 1013, 1018, 1050, 1063, 1098, 1117, 1154, 1164, 1199, 1218, 1221, 1225, 1243, 1249], "ζ = 1/2": [94, 94, 120, 120, 140, 140, 148, 148, 166, 166, 171, 171, 174, 174, 174, 174, 206, 206, 215, 215, 220, 220, 224, 224, 239, 239, 259, 259, 307, 307, 336, 336, 389, 389, 396, 396, 460, 460, 495, 495, 506, 506, 513, 513, 597, 597, 604, 604, 614, 614, 619, 619, 682, 682, 709, 709, 999, 999, 1021, 1021, 1064, 1064, 1096, 1096, 1174, 1174, 1211, 1211, 1232, 1232, 1234, 1234]}}, "density_of_states": {"bin_width_cm-1": 100, "percent_of_modes": [3, 20, 16, 8, 9, 9, 9, 3, 0, 1, 9, 6, 6]}, "mean_frequency_cm-1": 521, "mean_frequency_by_element_cm-1": {"Mg": 287, "S": 705, "O": 534}, "debye_temperature_of_the_mean_frequency_K": 1000, "widest_gap_cm-1": 281, "branch_groups": [{"branches": 44, "range_cm-1": [0, 519], "kinetic_energy_percent": {"O": 64, "Mg": 26}}, {"branches": 8, "range_cm-1": [589, 630], "kinetic_energy_percent": {"O": 75, "S": 23}}, {"branches": 4, "range_cm-1": [675, 717], "kinetic_energy_percent": {"O": 75, "S": 20}}, {"branches": 4, "range_cm-1": [998, 1021], "kinetic_energy_percent": {"O": 90}}, {"branches": 12, "range_cm-1": [1039, 1290], "kinetic_energy_percent": {"O": 60, "S": 40}}], "zero_point_energy_meV_per_atom": 96.9, "vibrational_free_energy_meV_per_atom": {"50 K": 97, "100 K": 96, "200 K": 89, "298 K": 76, "600 K": 6, "1000 K": -137}, "vibrational_entropy_J_per_K_mol_atoms": {"50 K": 0.7, "100 K": 3.5, "200 K": 9.9, "298 K": 15.4, "600 K": 28.5, "1000 K": 39.9}, "isochoric_heat_capacity_J_per_K_mol_atoms": {"50 K": 2.0, "100 K": 6.3, "200 K": 12.1, "298 K": 15.7, "600 K": 21.2, "1000 K": 23.4}, "isochoric_specific_heat_at_298_K_J_per_g_K": 0.785, "mean_on_site_force_constant_N_per_m": {"Mg": 150, "S": 1294, "O": 390}, "rms_displacement_along_one_axis_at_298_K_Å": {"Mg": 0.098, "S": 0.07, "O": 0.093}, "rms_displacement_along_one_axis_at_0_K_Å": {"Mg": 0.057, "S": 0.04, "O": 0.058}, "rms_displacement_by_axis_at_298_K_Å": {"Mg": {"a": 0.098, "b": 0.093, "c": 0.102}, "S": {"a": 0.065, "b": 0.075, "c": 0.068}, "O": {"a": 0.092, "b": 0.094, "c": 0.093}}}, "measured": ["The measured standard entropy is 15.27 J/(K·mol of atoms), at 298.15 K (assessed by Stern and Weise, NSRDS-NBS 7, 1966).", "The measured highest Raman-active phonon that isn't an LO mode is 1256 cm⁻¹, by Raman spectroscopy, on a powder (Wang et al., Geochimica et Cosmochimica Acta, 2006).", "A measured entropy includes any share of the spins and of the conduction electrons, and what expansion adds, which a value at a fixed volume leaves out.", "A measured frequency includes anharmonicity, which a harmonic one leaves out, and a mode that the measurement doesn't see can lie higher.", "Measured on MgSO4 (phase not stated): heat capacity 23.06 cal/(mol K) (298 K).", "Measured on MgSO4 (phase not stated): heat capacity 23 cal/(mol K) (298 K).", "Measured: standard entropy 91.62 J/(mol K) (298.15 K, critical compilation of calorimetric data)."], "ground_state": {"method": "r²SCAN", "program": "dft", "energy_above_hull_meV_per_atom": 5, "magnetic_order": "none"}, "notes_on_the_results": {"notes": ["The zone's boundary is listed only where a wave doubles the cell. The softest mode there has 57% of its kinetic energy on O, 24% on S and 19% on Mg, and moves the atoms mostly along c. O moves furthest.", "The remaining notes are on the crystal's structure and ground state.", "The crystal lies 5 meV per atom above another structure of this formula, a measured one (COD 2300128) in space group Cmcm."]}, "run_times": {"this_property": ["r²SCAN single point (24 atoms, 64 k-points): 25 s on 4 vCPUs (AMD EPYC).", "r²SCAN single point, 96 runs: from 8 s (24 atoms, 64 k-points) to 49 s (48 atoms, 32 k-points) on 16 vCPUs (AMD EPYC), summing to 34 min.", "r²SCAN DFPT permittivity and Born charges with their ground state (24 atoms, 36 k-points, further k-points of its own for the field's response): 38 s on 16 vCPUs (AMD EPYC).", "phonopy, phonon spectrum and thermal properties from given force constants (24 atoms): 5 s on 4 vCPUs (AMD EPYC).", "phonopy, phonon density of states from given force constants (24 atoms): 3 s on 4 vCPUs (AMD EPYC).", "phonopy, phonon dispersion from given force constants (24 atoms): 2 s on 4 vCPUs (AMD EPYC).", "Together these used 9.2 vCPU-hours."]}}